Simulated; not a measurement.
{"material": "amorphous Ni₆₁Zr₂₇B₁₂", "family": "amorphous metals", "design": {"base": "Ni", "second": "B", "second_percent": 12, "third": "Zr", "third_percent": 27, "fourth": null, "fourth_percent": 0}, "nominal_atomic_percent": {"B": 12.0, "Ni": 61.0, "Zr": 27.0}, "method": "The learned potential PET-MAD-S 1.6 cooled 6 melts of about 100 atoms (starting temperature 3200 to 3600 K) at 87 to 100 K/ps, with its pressure corrected to DFT's, to 45% of their starting temperature, and then to 300 K in a few ps. r²SCAN then relaxed each glass's atoms and volume at 0 K. So fast a quench leaves more disorder than a real glass has, and the composition may really crystallise or unmix. VASP then calculated the cells in r²SCAN at one k-point, without spin. A cell counts as relaxed if no force is over 0.15 eV/Å. For the moduli, our DFT code relaxed the atoms of each cell further, to a tolerance of 0.01 eV/Å, in r²SCAN at one k-point, at VASP's volume and with spin treated as in VASP. In the cells that gave moduli, atoms moved by up to 1.61 Å, so some of the moduli are of a slightly different structure from the other values'. Our DFT code then relaxed the atoms again under each of six strains, at ±1%. A cell gives no moduli if an atom then moves by over 0.15 Å. The cells that stay elastic may be stiffer than the others. One k-point is coarse for a metal, so a finer mesh could move the moduli either way. The moduli are Voigt's averages, an upper bound. Neighbours are counted within the mean of their solid-angle shells (but within 0.4 Å of the sum of their covalent radii for a pair of B or P with B, Si, P or Ge), and their means are over the atoms. The mean bond length averages each kind of bond's median. In the list of neighbours alone, the pairs of Zr with any metal are instead counted up to the first minimum in each pair's radial distribution function, pooled over our metallic glasses: 3.74 Å for Ni–Zr and 4.18 Å for Zr–Zr. Those minima are broad, and cutoffs that were 0.1 Å shorter would lower the count around Zr by 2%. The longest of those pairs needn't touch. The solid-angle shells leave out a large atom's furthest neighbours, so the mean coordination number is under this list's average of 13.0, and the mean bond length is shorter than it would be over this list's pairs. Counts up to those minima weren't in the check against measurements. The formation energy is from the elements' crystals and molecules, whose runs had their own cutoff and k-meshes, with no correction.", "check_against_measurements": {"summary": "Against measurements on amorphous metals, this method's mean error, and its root-mean-square error in a change, were: density 3% high and 9% (31 cases); Young's modulus 9% low and 17% (58 cases, and 2 with no value). Over amorphous materials of all sorts, they were 1% high and 2% for 50 bond lengths, and 1% high and 13% for 53 coordination numbers. No formation energy or thermal conductivity was compared. Magnetisations were compared almost only for alloys rich in Fe, Co and Ni. The spins start parallel, so a dilute alloy can keep a moment here and really be no ferromagnet, as Co₄₅Y₅₅ did, with 0.12 T. Moduli for which DFT relaxed the atoms under strain, as here, weren't compared with measurements. In those that were, a learned potential proposed how the atoms shift, which relaxes them less fully, and so gives stiffer values. So this record's method is probably further below measured moduli, on average, than that comparison shows.", "properties": {"density": {"bar": "missed, with an error in a change of 9%, against a bar of 5.5% and 80% for predicting no change", "least_change_taken_as_resolved": "10%"}, "Young's modulus": {"bar": "unchecked", "least_change_taken_as_resolved": "22%"}}}, "density_g_per_cm3": {"mean": 7.862, "standard_error": 0.006, "cells": 6}, "youngs_modulus_gpa": {"mean": 118.257, "standard_error": 6.727, "cells": 4}, "mean_coordination": {"mean": 11.623, "standard_error": 0.032, "cells": 6}, "mean_bond_length_angstrom": {"mean": 2.611, "standard_error": 0.004, "cells": 6}, "formation_energy_ev_per_atom": {"mean": -0.344, "standard_error": 0.005, "cells": 6}, "reuss_lower_bound_on_youngs_modulus_gpa": 104.034, "neighbours": {"B": {"B": {"number": 0.167, "median_distance_angstrom": 1.74}, "Ni": {"number": 5.389, "median_distance_angstrom": 2.064}, "Zr": {"number": 3.375, "median_distance_angstrom": 2.634}}, "Ni": {"B": {"number": 1.06, "median_distance_angstrom": 2.064}, "Ni": {"number": 6.055, "median_distance_angstrom": 2.53}, "Zr": {"number": 4.784, "median_distance_angstrom": 2.768}}, "Zr": {"B": {"number": 1.5, "median_distance_angstrom": 2.634}, "Ni": {"number": 10.809, "median_distance_angstrom": 2.768}, "Zr": {"number": 5.086, "median_distance_angstrom": 3.431}}}, "notes_on_the_results": {"remarks": ["Cell 1 gave no elastic constants. An atom moved by over 0.15 Å under a strain of 1%, which doesn't count as elastic.", "Cell 6 gave no elastic constants. An atom moved by over 0.15 Å under a strain of 1%, which doesn't count as elastic."]}, "run_times": ["tight r²SCAN relaxation in our DFT code, 6 runs (100 atoms): 26 to 173 s each on 16 vCPUs (AMD EPYC, Intel Xeon).", "r²SCAN relaxations in our DFT code at a strain of each sign, 29 runs (100 atoms): 47 to 202 s each on 16 vCPUs (AMD EPYC, Intel Xeon)."]}